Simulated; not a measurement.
{"formula": "Ti2AlN", "space_group": "P6_3/mmc", "property": "dilute substitutional solute", "of": {"solute": "Sn"}, "method": {"name": "r²SCAN supercell, relaxed in a fixed cell and corrected for its strain", "program": "dft", "known_error": "In pure non-magnetic metals, plain r²SCAN missed 22 measured heats of solution by 0.13 eV on average and up to 0.5, 32 changes of volume by 0.6 Å³ and up to 3.8, with transition metals' the worst, and 18 bindings with a vacancy by 0.07 eV and up to 0.2, and all three heats at saturation were 0.3 to 0.7 eV too high; no compound was checked."}, "notes": ["One atom of Sn took the place of one of Al or Ti or N in a supercell of 96 atoms that repeats every 10.3 Å, and the atoms were relaxed in the fixed cell. Each of three unlike sites was calculated.", "No site between the atoms was calculated. Each relaxation kept its starting symmetry, so a lower form with less would have been missed. Zero-point motion and the entropy of vibrations are left out."], "values": {"replaces": "Al", "heat_of_solution_from_its_element_eV": -0.63, "chemical_potential_of_the_replaced_atom_for_that_heat_from_its_element_eV": -0.78, "heat_of_solution_at_saturation_eV": -0.29, "change_of_volume_Å3_per_solute_atom": 3.3}, "structure": {"cell": {"a": 2.976, "c": 13.622}, "sites": [["Ti", "4f", "1/3", "2/3", 0.5856], ["Al", "2c", "1/3", "2/3", 0.25], ["N", "2a", 0, 0, 0]], "relaxed_in": "r²SCAN", "starting_structure": "a calculated one from the Materials Project"}, "ground_state": {"method": "r²SCAN", "program": "dft", "energy_above_hull_meV_per_atom": 0, "magnetic_order": "none"}, "notes_on_the_results": {"notes": ["Its heat of solution on Al is −0.63 eV, counted from grey Sn (space group Fd-3m), so dissolving it gives off heat. That is for the growth of the host that favours the solute most, with a chemical potential, counted from the element at 0 K, of −0.78 eV for Al, in equilibrium with solid Ti₂N from the Materials Project. It would be 3.20 eV on Ti and 6.31 eV on N, in the growth that favours each. So those differences aren't site preferences. In a growth in which the host is poorest in Al, the Sn prefers the site of Al to that of Ti by 4.32 eV. In a growth in which the host is poorest in Ti, the Sn prefers the site of Al to that of Ti by 3.35 eV. In a growth in which the host is poorest in N, the Sn prefers the site of Al to that of Ti by 4.26 eV. At saturation the heat on Al is −0.29 eV, with chemical potentials, counted from the elements at 0 K, of −0.04 eV for Sn and −0.48 eV for Al, in equilibrium with solid AlTi₄N₃ from the Materials Project, solid Ti₆Sn₅ from the Materials Project and solid Ti₂Sn₃ from the Materials Project. With little or no cost even then, it may dissolve far beyond the dilute limit, or form a compound that isn't listed. r²SCAN puts grey tin about 0.1 eV too low beside the metal, which raises a heat that is counted from it.", "Relaxing moves the nearest atoms: 6 Ti by 0.02 Å outwards on average; 6 Al by 0.08 Å outwards on average. By the cell's stress and the host's bulk modulus, each atom of Sn would swell the crystal by 3.3 Å³, or 25% of a mean atom's volume. No moment was put on the solute."]}, "run_times": {"this_property": ["Choice of a supercell: 2 s on 16 vCPUs (Intel Xeon).", "r²SCAN single point, 3 runs (8 atoms, 2,160 k-points): 15 to 16 s each on 4 vCPUs, summing to 46 s.", "r²SCAN single point, 6 runs (96 atoms): from 55 s (18 k-points, spin-polarised) to 3.2 min (180 k-points) on 16 vCPUs (AMD EPYC), summing to 11 min.", "r²SCAN relaxation in a fixed cell, 6 runs (96 atoms, 18 k-points): from 38 s (4 steps) to 2.6 min (8 steps) on 16 vCPUs (AMD EPYC), summing to 7.8 min.", "Together these used 5.2 vCPU-hours.", "Its runs, timed or not, include those on the perfect crystal, but not any shared ones behind its elements' energies and its competing phases."]}}